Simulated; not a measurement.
{"formula": "SrScZn17", "space_group": "R3m", "property": "Bader charges", "method": {"name": "r²SCAN, with Bader's analysis of the density", "program": "our DFT code", "known_error": "In our tests on over 100 crystals, our DFT code's and VASP's mean charges of an element differed by 0.01 e in the median, and by about 0.3 e at most, in perchlorates, where our DFT code's match a calculation with all the electrons."}, "notes": ["Sites are numbered by element in the order of the structure's list, and are given only where an element's atoms differ by 0.05 e or more.", "A Bader charge is not an oxidation state: in a salt it's usually smaller, and in an alloy it also counts how the atoms share the space.", "Our own script averages the atoms' charges, and gives any maximum of the density on a bond between two like atoms of a non-metal or metalloid to those atoms.", "Electrons between the atoms, as in an electride, count as an atom's unless the density has a maximum there."], "values": {"mean_charges_e": {"Sr": 1.28, "Sc": 1.53, "Zn": -0.16}, "charges_of_unlike_sites_e": {"Zn1": -0.16, "Zn2": -0.07, "Zn3": -0.18, "Zn4": -0.14, "Zn5": -0.22, "Zn6": -0.16}, "mean_basin_volumes_Å3": {"Sr": 17.5, "Sc": 13.4, "Zn": 15.7}}, "structure": {"cell": {"a": 8.898, "c": 13.008}, "sites": [["Sr", "3a", 0, 0, 0.001], ["Sc", "3a", 0, 0, 0.3299], ["Zn", "3a", 0, 0, 0.5584], ["Zn", "3a", 0, 0, 0.7572], ["Zn", "9b", 0.1671, 0.8329, 0.1493], ["Zn", "9b", 0.1684, 0.8316, 0.4971], ["Zn", "9b", 0.1745, 0.8255, 0.8438], ["Zn", "18c", 0.0395, 0.369, 0.3299]], "relaxed_in": "r²SCAN", "starting_structure": "a calculated one from the Alexandria database"}, "ground_state": {"method": "r²SCAN", "program": "our DFT code", "energy_above_hull_meV_per_atom": 50, "magnetic_order": "none"}, "run_times": {"this_property": ["Our DFT code, r²SCAN single point with Bader charges (19 atoms, 400 k-points): 61 s on 16 vCPUs (Intel Xeon)."]}}